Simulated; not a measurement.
{"formula": "Bi2Se3", "space_group": "R-3m", "property": "the elastic constants, and the bulk, shear and Young's moduli", "method": {"name": "small strains, starting from the crystal as relaxed in OFR2", "program": "VASP 6.6.1", "run_in": "OFR2", "as_run": ["VASP strained the relaxed crystal, in OFR2."], "by_quantity": ["bulk modulus: OFR2, Hill's mean"], "in_general": "The cell is strained slightly along each independent direction, its atoms are relaxed, and the elastic constants are read from the stresses, in the ground state's own method and magnetic order. The moduli are Hill's means for a dense polycrystal at 0 K. They say how a perfect crystal gives at first, and nothing of when it yields or breaks. Our DFT code, VASP or ABINIT gives the forces and stresses, and our own scripts fit the constants to them. Outside our DFT code they also relax the atoms, and they correct VASP's stress for its cutoff."}, "notes": ["VASP strained the relaxed crystal, in OFR2."], "structure": {"cell": {"a": 4.127, "c": 29.168}, "sites": [["Bi", "6c", 0, 0, 0.3991], ["Se", "3a", 0, 0, 0], ["Se", "6c", 0, 0, 0.2142]], "relaxed_in": "OFR2", "starting_structure": "a measured one from the Crystallography Open Database"}, "values": {"bulk_modulus_in_GPa": 30, "shear_modulus_in_GPa": 19, "Young's_modulus_in_GPa": 46}, "notes_on_the_results": {"notes": ["Elastic constants in GPa (atoms relaxed under strains of about 1%, x along a and y in the plane of a and b): C₁₁ = 81.6, C₁₂ = 23.6, C₁₃ = 16.5, C₃₃ = 28.6, C₄₄ = 16.1, C₁₄ = −8.2.", "A polycrystal, by Hill's mean: bulk modulus 29.7 GPa, shear modulus 18.7 GPa, Young's modulus 46.4 GPa, Poisson's ratio 0.24."]}, "run_times": {"this_calculation": ["The learned potential PET-OMat, finite-difference Hessian to precondition DFT's relaxation, 5 runs (5 atoms): 9 to 12 s each on 4 vCPUs (AMD EPYC), summing to 56 s.", "VASP, OFR2 relaxation in a fixed cell for the elastic constants, 5 runs (5 atoms, 16×16×16 k-mesh): from 4.7 min (2 steps) to 42 min (3 steps) on 32 vCPUs (AMD EPYC), summing to 2.4 h.", "VASP, OFR2 single point for the elastic constants (5 atoms, 16×16×16 k-mesh): 5.0 min on 16 vCPUs (AMD EPYC).", "Together these used 78 vCPU-hours."]}}